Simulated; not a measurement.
{"formula": "Pd2CuAu4", "space_group": "C2/m", "property": "orbital make-up of the electronic states", "method": {"name": "r²SCAN, with Löwdin's projections of the states", "program": "our DFT code", "known_error": "In our tests on 61 crystals, our DFT code and VASP agreed within 0.05 eV on a centre and 1 point on a share nine times in ten, but another choice of orbitals often changes a share by 10 to 60% of itself, and typically moves a centre by 0.1 eV, or by 0.3 for an early metal's d and 0.7 for a metal's p."}, "notes": ["Our DFT code projects the states on free atoms' orbitals, made orthogonal by Löwdin's method, and our own script averages over energy, so counts and shares are approximate.", "A shell's centre is the mean energy of the middle 80% of its filled states, over all its element's atoms, and its marks are the means around their 10% and 90% points. Its count includes its share of the bonds, so a formally empty shell has one too.", "Energies are from the Fermi level, and states are counted down to −12 eV. A shell may have gaps between its marks, so its centre is a mean and needn't be a level. Weight in a distant band can pull a mark far out, and the centre too.", "Densities of states are of both spins, and are converged to about 5%, except beside narrow peaks and in dips. Those at the Fermi level are averaged over about 0.1 eV, so beside a steep edge they take in its tail.", "These states are calculated without spin–orbit coupling, which would split Au 5d."], "caution": "Some of these results are doubtful; see the notes after them.", "values": {"filled_shells": {"Pd 4d": {"electrons_per_atom": 9.5, "centre_eV": -2.29, "lower_mark_eV": -5.1, "upper_mark_eV": -0.9}, "Cu 3d": {"electrons_per_atom": 9.8, "centre_eV": -2.16, "lower_mark_eV": -3.8, "upper_mark_eV": -1.2}, "Au 5d": {"electrons_per_atom": 9.7, "centre_eV": -4.29, "lower_mark_eV": -6.1, "upper_mark_eV": -1.8}}, "states_at_the_fermi_level_per_eV_per_atom": 0.27, "mean_states_per_eV_per_atom_in_ranges_from_the_fermi_level": {"−1.5 to 0 eV": 1.16, "−0.3 to 0 eV": 0.28, "0 to 0.3 eV": 0.29, "0 to 1.5 eV": 0.28}, "shares_at_the_fermi_level_percent": {"Pd 4d": 30, "Au 5d": 17, "Cu 3d": 5, "the rest": 49}, "states_at_the_fermi_level_per_eV_per_atom_of_its_element": {"Pd 4d": 0.28, "Cu 3d": 0.1, "Au 5d": 0.08}}, "structure": {"cell": {"a": 8.838, "b": 4.012, "c": 6.373, "beta": 99.15}, "sites": [["Pd", "4i", 0.4293, 0, 0.2812], ["Cu", "2a", 0, 0, 0], ["Au", "4i", 0.14, 0, 0.4218], ["Au", "4i", 0.2883, 0, 0.863]], "relaxed_in": "r²SCAN", "starting_structure": "a calculated one from the Alexandria database"}, "ground_state": {"method": "r²SCAN", "program": "our DFT code", "energy_above_hull_meV_per_atom": 12, "magnetic_order": "none"}, "notes_on_the_results": {"notes": ["Within 1.5 eV of the Fermi level the density of states, per eV and atom and averaged over about 0.1 eV, is highest (2.28) at −1.10 eV. Within 1.5 eV of the Fermi level it is lowest (0.27) at −0.35 eV.", "The rest of the states lies in shells that aren't named, such as most elements' outer s, or in no orbital, as between the atoms. At the Fermi level it is so large that the named shells are a poor description. Most metals' empty p shells aren't projected on, so their neighbours' counts and shares take in part of that weight."]}, "run_times": {"this_property": ["Our DFT code, r²SCAN single point with density of states (7 atoms, 600 k-points, 3,564-point k-mesh for the density of states): 41 s on 16 vCPUs (AMD EPYC)."]}}